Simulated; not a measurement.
{"material": "amorphous SiO₂/largely crystalline HfO₂ with an oxide layer of 50% Dy and 50% Zr, at 3.6×10¹⁴ cations/cm²", "family": "thinner and thicker dipole layers between amorphous silica and largely crystalline hafnia", "design": {"dopant": "Dy", "codopant": "Zr", "share": 50, "cations": 4}, "added_cations_1e14_per_cm2": {"Dy": 1.81, "Zr": 1.81}, "method": "Learned potentials made this structure. NEP89 quenched the two films, and PET-MAD relaxed them, and then, with every mass set to 25 u, melted the middle of the stack at 5000 K, held it at 3200 K for 4.5 ps, cooled it to 1400 K in 9 ps and then to 100 K, and relaxed it. r²SCAN in our DFT code at 500 eV (PAW, Γ point, dipole correction) then relaxed it for up to 12 steps, towards 0.12 eV/Å. Atoms tagged 0 stayed where the potentials put them, and those tagged 2 moved as one body. The undoped stacks' and crystalline oxides' values were calculated beforehand in our DFT code, with the same PAW files. A threshold shift is the vacuum step of a blank, which is the same stack with a layer of HfO₂, less this stack's. The learned potential is poor for open 4f shells, so it melted Y in place of Dy, and only the DFT relaxation tells the two apart. There Dy is trivalent, with its 4f electrons held in the core, so their levels are left out of the gap. The blank's layer has as many cations as this one. What HSE06 adds to the blank is taken from a blank with eight. No cell was tested for whether bonds still join the silica to the hafnia.", "check_against_measurements": "At this dose the method failed its check. With La, Al and Y, mean shifts from the blank were 0.165 V off, where predicting no shift gives 0.166, though the three came out in the measured order. From the stack with no layer, which wasn't the check's zero, they were 0.05 V off. The measured values were interpolated or scaled from other doses, and the other elements and quantities are unchecked at this one. Measured with Dy alone, in other stacks: about −0.25 V from a 1 nm cap, of which an unknown share reached the interface (Van Elshocht et al., Journal of Vacuum Science and Technology B 27, 209, 2009). No measured shift was compared for Zr.", "limits": "There is no silicon channel, gate metal or fixed charge, and the layer was put at the interface by hand. The potentials have no explicit long-range electrostatics. PET-MAD's energies favour large dipoles more than r²SCAN's do, so it probably exaggerates differences between layers. The slab's free faces can set its gap. The melt's height is fixed by an assumed volume for each oxide, which the added thickness mostly repeats.", "note": "This is one small glass. Its step scatters from glass to glass by 0.6 to 1.2 V, depending on the layer, so only the mean of many is a prediction. A state's shares are as our DFT code divides it among the atoms, and another division would give other shares.", "caution": "Some of these results are doubtful; see the notes after them.", "zero_of_the_shifts": "The blank only adds HfO₂ to HfO₂, which should shift nothing, yet its vacuum step lies 0.21 ± 0.05 V from that of the stack with no layer, for an unknown cause. So the zero of these shifts is unsure by about that much, and those from the blank were mostly more negative than the measured ones. This layer's mean shift is negative from the blank and positive from the stack with no layer, so the calculation doesn't show which way it moves a threshold.", "threshold_shift_of_all_cells_V": {"mean": -0.064, "standard_error": 0.065, "cells": 128, "mean_from_the_stack_with_no_layer": 0.15}, "r2SCAN": {"vacuum_step_hafnia_less_silica_eV": -1.528, "slab_gap_eV": 4.479, "highest_filled_state_shares": {"Si": 0.02, "O": 0.95, "Hf": 0.01, "Dy": 0.01, "Zr": 0.01}, "lowest_empty_state_shares": {"Si": 0.0, "O": 0.4, "Hf": 0.59, "Dy": 0.0, "Zr": 0.0}, "threshold_shift_V": 0.181, "largest_force_left_eV_per_angstrom": 0.075, "dopants": {"Dy": {"effective_coordination_number": 5.24, "oxygen_bond_angstrom": 2.274, "share_of_its_oxygens_on_Si": 0.25, "share_of_its_oxygens_on_Hf": 0.83}, "Zr": {"effective_coordination_number": 4.54, "oxygen_bond_angstrom": 2.038, "share_of_its_oxygens_on_Si": 0.55, "share_of_its_oxygens_on_Hf": 0.64}}, "Si_O_Si_bridges": 43, "oxygens_on_one_Si": 10, "O_O_bonds": 0}, "structure_from_the_learned_potentials": {"cell_angstrom": [10.5, 10.5, 28.0], "elements": "Si O Si O O Si Si O Si O O O O Si O Si O O O O Si O Si O O Si Si Si O O O O Si O O Si O O O Si O O O Si O Si O O O O O O O Si Si O O O O O O O Si Si Si O Si O O Si O O Hf Hf Hf Hf Hf O O O Hf Hf O Hf Hf O O O O O O Hf O O O O O O Hf Hf O Hf O O O O O O Hf O O O Hf O Hf O Hf Hf O O O O O Hf O Hf O O O O O Hf Hf O Hf Hf O O O O O O O O O Dy Dy Zr O O O O O Zr O", "tags": "11110010100100000000010111100001010100101010001010110011000111111111001122212222211122112112121211111212111212122212112122121212122112212111212211111111111", "positions_angstrom": [[7.177, 4.781, 9.198], [4.86, 3.488, 12.761], [2.09, 1.676, 13.737], [0.062, 9.107, 10.453], [0.617, 8.298, 5.856], [5.634, 7.336, 8.536], [5.688, 4.37, 11.684], [6.863, 6.361, 8.986], [8.317, 8.986, 13.297], [8.092, 10.269, 7.932], [0.619, 5.64, 5.992], [5.02, 8.004, 9.865], [3.835, 1.949, 5.366], [0.667, 4.243, 6.822], [4.625, 6.351, 7.71], [8.202, 0.136, 6.338], [4.425, 3.103, 7.607], [7.179, 9.641, 5.526], [0.771, 4.534, 8.42], [8.822, 2.155, 8.566], [4.677, 1.736, 8.446], [5.942, 4.112, 10.088], [8.435, 2.931, 7.199], [2.551, 8.789, 9.462], [7.18, 4.623, 12.315], [3.085, 6.097, 11.597], [3.067, 0.986, 10.851], [1.352, 7.004, 6.452], [7.817, 1.752, 6.215], [5.42, 7.312, 5.364], [9.778, 3.491, 6.5], [8.714, 7.988, 12.039], [3.579, 0.453, 6.008], [8.818, 2.548, 11.884], [2.006, 3.444, 6.389], [3.731, 8.676, 10.553], [9.753, 10.49, 5.857], [1.272, 7.04, 8.085], [3.201, 7.711, 11.738], [5.799, 8.831, 5.93], [3.97, 10.152, 11.155], [2.869, 7.014, 5.903], [2.717, 1.673, 12.251], [7.788, 0.97, 8.981], [6.238, 1.427, 8.77], [0.658, 9.84, 6.354], [8.505, 4.57, 10.111], [2.009, 0.063, 5.799], [0.023, 6.559, 10.358], [0.725, 9.852, 7.963], [7.938, 0.522, 10.506], [8.821, 10.483, 12.869], [3.978, 0.544, 7.587], [3.627, 3.347, 6.211], [10.226, 7.816, 11.391], [1.67, 0.62, 10.107], [5.976, 8.555, 7.523], [4.214, 4.76, 5.612], [7.401, 4.099, 7.722], [2.373, 5.419, 12.873], [0.638, 7.817, 12.747], [3.924, 1.931, 9.872], [8.64, 4.156, 11.693], [1.089, 5.932, 9.275], [8.023, 1.132, 12.017], [4.692, 5.696, 11.812], [1.206, 9.7, 9.477], [9.906, 4.843, 12.406], [4.566, 9.791, 5.448], [4.319, 6.324, 6.108], [0.907, 2.765, 13.808], [2.453, 5.682, 10.157], [6.872, 4.356, 21.104], [9.459, 2.603, 22.203], [4.209, 9.606, 22.195], [0.578, 4.635, 13.981], [9.462, 9.603, 22.2], [8.312, 0.857, 22.628], [5.463, 6.104, 20.619], [2.741, 6.105, 20.815], [1.625, 4.356, 21.106], [5.661, 6.224, 18.348], [6.885, 0.814, 19.0], [2.5, 4.302, 17.215], [9.458, 6.102, 22.202], [5.503, 4.359, 22.579], [9.252, 8.686, 14.646], [9.562, 0.03, 17.646], [0.253, 7.858, 22.569], [0.48, 8.61, 16.46], [5.911, 4.186, 15.071], [1.626, 7.856, 21.099], [2.41, 9.818, 17.308], [8.311, 4.356, 22.63], [6.364, 4.382, 18.917], [0.252, 4.352, 22.576], [6.936, 6.143, 16.845], [1.343, 0.92, 19.048], [5.433, 8.725, 15.303], [7.768, 4.458, 16.257], [3.746, 5.905, 17.746], [6.874, 7.851, 21.1], [4.941, 6.881, 14.665], [2.738, 2.608, 20.819], [3.293, 2.045, 14.774], [1.512, 0.221, 14.186], [4.112, 3.012, 17.334], [0.214, 2.598, 20.62], [5.806, 2.472, 18.369], [7.993, 6.102, 20.809], [1.209, 6.034, 16.986], [5.46, 2.614, 20.619], [6.876, 0.856, 21.101], [2.738, 9.607, 20.807], [0.7, 9.659, 18.456], [5.502, 0.858, 22.567], [5.79, 9.666, 18.443], [3.17, 1.1, 16.716], [8.312, 7.849, 22.628], [1.296, 4.316, 18.941], [7.988, 2.608, 20.814], [3.062, 7.86, 22.626], [1.546, 2.472, 16.904], [4.209, 2.608, 22.205], [6.572, 7.875, 19.056], [1.623, 0.856, 21.101], [2.654, 8.025, 15.117], [3.062, 0.854, 22.626], [4.662, 0.072, 15.473], [0.211, 9.607, 20.615], [5.503, 7.856, 22.572], [8.898, 8.892, 16.717], [2.592, 7.668, 17.073], [3.062, 4.359, 22.636], [4.211, 6.106, 22.204], [10.406, 5.996, 18.493], [5.461, 9.602, 20.612], [4.629, 8.266, 17.303], [1.522, 7.806, 18.945], [2.578, 4.721, 15.247], [0.218, 6.101, 20.622], [9.226, 4.472, 17.913], [0.252, 0.851, 22.574], [7.985, 9.603, 20.818], [4.513, 0.732, 18.194], [10.407, 2.49, 18.381], [5.547, 2.05, 14.395], [0.996, 8.844, 14.449], [7.077, 2.622, 16.822], [6.642, 1.362, 12.771], [6.8, 8.909, 13.841], [9.311, 7.655, 18.182], [6.911, 9.329, 16.681], [4.3, 5.132, 14.208], [9.433, 4.646, 15.145]]}, "structure_after_r2SCAN": {"cell_angstrom": [10.5, 10.5, 28.0], "elements": "Si O Si O O Si Si O Si O O O O Si O Si O O O O Si O Si O O Si Si Si O O O O Si O O Si O O O Si O O O Si O Si O O O O O O O Si Si O O O O O O O Si Si Si O Si O O Si O O Hf Hf Hf Hf Hf O O O Hf Hf O Hf Hf O O O O O O Hf O O O O O O Hf Hf O Hf O O O O O O Hf O O O Hf O Hf O Hf Hf O O O O O Hf O Hf O O O O O Hf Hf O Hf Hf O O O O O O O O O Dy Dy Zr O O O O O Zr O", "tags": "11110010100100000000010111100001010100101010001010110011000111111111001122212222211122112112121211111212111212122212112122121212122112212111212211111111111", "positions_angstrom": [[7.21, 4.787, 9.184], [4.97, 3.377, 12.699], [2.14, 1.602, 13.71], [0.089, 9.054, 10.398], [0.617, 8.298, 5.856], [5.634, 7.336, 8.536], [5.768, 4.288, 11.631], [6.863, 6.361, 8.986], [8.39, 8.916, 13.15], [8.092, 10.269, 7.932], [0.619, 5.64, 5.992], [5.058, 8.014, 9.87], [3.835, 1.949, 5.366], [0.667, 4.243, 6.822], [4.625, 6.351, 7.71], [8.202, 0.136, 6.338], [4.425, 3.103, 7.607], [7.179, 9.641, 5.526], [0.771, 4.534, 8.42], [8.822, 2.155, 8.566], [4.677, 1.736, 8.446], [6.001, 4.053, 10.04], [8.435, 2.931, 7.199], [2.585, 8.769, 9.445], [7.256, 4.56, 12.261], [3.143, 6.037, 11.532], [3.073, 0.965, 10.83], [1.352, 7.004, 6.452], [7.817, 1.752, 6.215], [5.42, 7.312, 5.364], [9.778, 3.491, 6.5], [8.739, 7.903, 11.906], [3.579, 0.453, 6.008], [8.915, 2.504, 11.799], [2.006, 3.444, 6.389], [3.752, 8.653, 10.548], [9.753, 10.49, 5.857], [1.272, 7.04, 8.085], [3.264, 7.648, 11.713], [5.799, 8.831, 5.93], [3.96, 10.128, 11.169], [2.869, 7.014, 5.903], [2.701, 1.665, 12.207], [7.788, 0.97, 8.981], [6.238, 1.427, 8.77], [0.658, 9.84, 6.354], [8.555, 4.57, 10.065], [2.009, 0.063, 5.799], [0.038, 6.486, 10.3], [0.725, 9.852, 7.963], [7.938, 0.489, 10.49], [8.961, 10.402, 12.763], [3.978, 0.544, 7.587], [3.627, 3.347, 6.211], [10.252, 7.743, 11.296], [1.684, 0.592, 10.088], [5.976, 8.555, 7.523], [4.214, 4.76, 5.612], [7.401, 4.099, 7.722], [2.407, 5.324, 12.764], [0.682, 7.717, 12.628], [3.936, 1.92, 9.873], [8.721, 4.112, 11.631], [1.129, 5.909, 9.245], [8.133, 1.09, 11.99], [4.741, 5.599, 11.75], [1.235, 9.674, 9.455], [9.994, 4.788, 12.334], [4.566, 9.791, 5.448], [4.319, 6.324, 6.108], [0.937, 2.672, 13.79], [2.518, 5.672, 10.081], [7.016, 4.049, 20.822], [9.603, 2.296, 21.921], [4.353, 9.298, 21.914], [0.66, 4.556, 13.91], [9.605, 9.296, 21.918], [8.456, 0.55, 22.346], [5.607, 5.797, 20.338], [2.885, 5.798, 20.533], [1.769, 4.049, 20.825], [5.784, 5.981, 18.063], [6.997, 0.52, 18.719], [2.611, 4.002, 16.994], [9.602, 5.795, 21.92], [5.647, 4.052, 22.297], [9.3, 8.553, 14.491], [9.665, -0.258, 17.415], [0.396, 7.551, 22.287], [0.542, 8.292, 16.254], [5.958, 4.112, 15.026], [1.769, 7.549, 20.817], [2.511, 9.468, 17.062], [8.455, 4.049, 22.349], [6.504, 4.1, 18.571], [0.396, 4.044, 22.295], [7.166, 6.005, 16.65], [1.486, 0.597, 18.757], [5.532, 8.568, 15.078], [7.842, 4.232, 16.119], [3.869, 5.611, 17.466], [7.018, 7.544, 20.819], [5.052, 6.734, 14.503], [2.882, 2.301, 20.537], [3.397, 1.914, 14.686], [1.626, 0.128, 14.202], [4.195, 2.712, 17.14], [0.358, 2.291, 20.339], [5.9, 2.171, 18.111], [8.137, 5.795, 20.527], [1.264, 5.723, 16.711], [5.603, 2.307, 20.338], [7.019, 0.549, 20.819], [2.882, 9.3, 20.526], [0.801, 9.318, 18.201], [5.645, 0.55, 22.286], [5.851, 9.388, 18.199], [3.216, 0.799, 16.55], [8.456, 7.542, 22.346], [1.414, 4.034, 18.692], [8.132, 2.301, 20.532], [3.206, 7.553, 22.344], [1.609, 2.211, 16.676], [4.353, 2.3, 21.923], [6.699, 7.607, 18.792], [1.767, 0.549, 20.819], [2.695, 7.776, 14.864], [3.206, 0.547, 22.345], [4.718, -0.12, 15.346], [0.355, 9.3, 20.333], [5.647, 7.549, 22.29], [8.955, 8.589, 16.551], [2.696, 7.344, 16.796], [3.205, 4.052, 22.354], [4.354, 5.799, 21.923], [10.51, 5.692, 18.25], [5.605, 9.295, 20.33], [4.733, 7.974, 17.08], [1.667, 7.473, 18.678], [2.674, 4.515, 15.063], [0.362, 5.794, 20.34], [9.316, 4.144, 17.734], [0.396, 0.544, 22.293], [8.129, 9.296, 20.537], [4.57, 0.452, 18.037], [10.501, 2.155, 18.122], [5.662, 1.943, 14.442], [1.066, 8.724, 14.305], [7.07, 2.297, 16.47], [6.811, 1.315, 12.835], [6.856, 8.845, 13.622], [9.483, 7.417, 18.053], [6.997, 9.101, 16.458], [4.379, 4.986, 14.072], [9.458, 4.504, 15.009]]}, "notes_on_the_results": {"known_limit": "Where our DFT code holds a lanthanide's 4f shell in the core, it uses pslibrary's PAW files with an added f projector. That projector was set by agreement with VASP, so a repeat in VASP isn't wholly independent. "}, "run_times": ["melt and quench of 2 cells with the learned potential PET-MAD, 64 runs (155 atoms): 1,913 to 5,503 s each on 4 vCPUs (AMD EPYC, Intel Xeon).", "r²SCAN relaxation in our DFT code, 128 runs (155 atoms): 96 to 713 s each on 16 vCPUs (AMD EPYC, Intel Xeon).", "HSE06 single point in our DFT code, 4 runs (155 atoms): 552 to 812 s each on 16 vCPUs (AMD EPYC)."]}